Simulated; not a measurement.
{"formula": "SrCaCuO2Br2", "space_group": "I4mm", "property": "effective masses", "method": {"name": "r²SCAN+rVV10 without spin–orbit coupling or phonons, as the bare bands' conductivity masses, averaged over each edge's carriers at 300 K", "program": "The DFT code and BoltzTraP2 26.3.1", "known_error": "We have no test on magnets, whose masses depend strongly on the functional."}, "notes": ["A carrier's mass is the harmonic mean over directions.", "The distance to the next band is the least at one k-point, among the states within 0.1 eV of the edge.", "The moments are held in their order, which a real crystal may have lost at 300 K. Another order, even of nearly the same energy, can halve or double a heavy mass.", "Values are capped at 50 mₑ. A heavier mass is only rough, and the interpolation's noise can make it far too light.", "The remaining notes are on the crystal's structure and ground state.", "Without a U, the gap in r²SCAN+rVV10 of a compound with moments on an open d shell can be several times too narrow.", "r²SCAN+rVV10 can choose the wrong magnetic order, or give one to a crystal that really has none."], "caution": "Some of these results are doubtful; see the notes after them.", "structure": {"cell": {"a": 3.904, "c": 17.301}, "sites": [["Sr", "2a", 0, 0, 0], ["Ca", "2a", 0, 0, 0.1856], ["Cu", "2a", 0, 0, 0.6001], ["O", "4b", 0, 0.5, 0.0995], ["Br", "2a", 0, 0, 0.418], ["Br", "2a", 0, 0, 0.7673]], "relaxed_in": "r²SCAN+rVV10", "starting_structure": "a calculated one from the Open Quantum Materials Database"}, "values": {"electron_mass_mₑ": 1.2, "electron_masses_by_direction_mₑ": {"in the ab plane": 0.79, "along c": "over 50"}, "electron_density_of_states_mass_mₑ": 2.4, "effective_density_of_conduction_states_at_300_K_per_cm3": 9.5e+19, "distance_to_the_next_conduction_band_of_its_spin_eV": 3.48, "hole_mass_mₑ": 0.59, "hole_masses_by_direction_mₑ": {"in the ab plane": 0.39, "along c": "over 50"}, "hole_density_of_states_mass_mₑ": 2.4, "effective_density_of_valence_states_at_300_K_per_cm3": 9.1e+19, "distance_to_the_next_valence_band_of_its_spin_eV": 0.64}, "ground_state": {"method": "r²SCAN+rVV10", "program": "dft", "energy_above_hull_meV_per_atom": 7, "magnetic_order": "antiferromagnetic"}, "notes_on_the_results": {"notes": ["Electrons: 0.79 mₑ in the ab plane and 320 along c, with a harmonic mean of 1.18. Their density-of-states mass, with all bands and valleys, is 2.43 mₑ. At the edge's own wavevector, the next band of its spin lies 3.69 eV higher. Among the states within 0.1 eV of the edge, that vertical distance falls to about 3.48 eV.", "Holes: 0.39 mₑ in the ab plane and 1400 along c, with a harmonic mean of 0.59. Their density-of-states mass, with all bands and valleys, is 2.36 mₑ. At the edge's own wavevector, the next band of its spin lies 1.01 eV lower. Among the states within 0.1 eV of the edge, that vertical distance falls to about 0.64 eV.", "The gap of these bands, 0.64 eV, is well under HSE06's, 2.86, but HSE06 can overstate the gaps of such compounds, so either may be the nearer.", "The magnetic cell is twice as large as the crystal's primitive cell. That folds the bands, so the next band can be the same one, brought from another wavevector."]}, "run_times": {"this_property": ["r²SCAN+rVV10 single point with band energies, 7 runs (14 atoms, 200 k-points, spin-polarised): from 29 s (bands at 2 k-points) to 1.7 min (bands at 247 k-points) on 16 vCPUs (Intel Xeon), summing to 8.5 min.", "BoltzTraP2, band interpolation and Boltzmann transport (14 atoms, 4 bands, 672 irreducible k-points): 20 s on 4 vCPUs (AMD EPYC).", "Together these used 2.3 vCPU-hours."]}}